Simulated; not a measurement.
{"formula": "LiYF4", "space_group": "I4_1/a", "property": "the elastic constants, and the bulk, shear and Young's moduli", "method": {"name": "small strains, starting from the crystal as relaxed in revPBE+D3", "program": "our DFT code", "run_in": "revPBE+D3", "as_run": ["Our DFT code strained the relaxed crystal, in revPBE+D3."], "in_general": "The cell is strained slightly along each independent direction, its atoms are relaxed, and the elastic constants are read from the stresses, in the ground state's own method and magnetic order. The moduli are Hill's means for a dense polycrystal at 0 K. They say how a perfect crystal gives at first, and nothing of when it yields or breaks. Our DFT code, VASP or ABINIT gives the forces and stresses, and our own scripts fit the constants to them. Outside our DFT code they also relax the atoms, and they correct VASP's stress for its cutoff."}, "notes": ["Our DFT code strained the relaxed crystal, in revPBE+D3."], "values": {"bulk_modulus_in_GPa": 79, "shear_modulus_in_GPa": 32, "Young's_modulus_in_GPa": 85}, "structure": {"origin_choice": 2, "cell": {"a": 5.211, "c": 10.811}, "sites": [["Li", "4a", 0, 0.25, 0.125], ["Y", "4b", 0, 0.25, 0.625], ["F", "16f", 0.1655, 0.0306, 0.7941]], "relaxed_in": "revPBE+D3", "starting_structure": "a measured one from the Crystallography Open Database"}, "notes_on_the_results": {"notes": ["Elastic constants in GPa (atoms relaxed under strains of about 1%, x along a and y in the plane of a and b): C₁₁ = 118, C₁₂ = 50.3, C₁₃ = 56.4, C₃₃ = 151, C₄₄ = 36.6, C₆₆ = 23.2, C₁₆ = 11.4.", "A polycrystal, by Hill's mean: bulk modulus 78.6 GPa, shear modulus 32.1 GPa, Young's modulus 84.8 GPa, Poisson's ratio 0.32."]}, "run_times": {"this_calculation": ["Our DFT code, revPBE+D3 relaxation in a fixed cell for the elastic constants, 3 runs (12 atoms, 128 k-points): from 6 s (3 steps) to 17 s (5 steps) on 4 vCPUs (AMD EPYC), summing to 40 s.", "Our DFT code, revPBE+D3 relaxation in a fixed cell for the elastic constants, 2 runs (12 atoms, 128 k-points): 18 s (6 steps) and 20 s (5 steps) on 16 vCPUs.", "Together these used 13 vCPU-minutes."]}}